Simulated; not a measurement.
{"material": "NiAl on Si(111)", "family": "metallic compounds on silicon and germanium", "design": {"semiconductor": "Si", "face": "(111)", "contact": "NiAl"}, "name": "NiAl on Si(111)", "semiconductor": "Si", "semiconductor_face": "(111)", "contact": "NiAl", "contact_structure": "CsCl type", "contact_space_group": "Pm-3m", "spin": "none, so any magnetic order is left out", "terminating_element": null, "segregated_element": null, "method": "Periodic cells of alternating semiconductor and contact, each with two interfaces and its own orientation of the contact, which takes the strain. The learned potential PET-MAD chose each cell's endings and arrangement. Our DFT code then relaxed all but the semiconductor's middle in r²SCAN (PAW, 480 eV). A barrier joins r²SCAN's Fermi level to the bulk's HSE06 band edges through the electrostatic potential in that middle, with spin–orbit coupling in the valence edge. It and the interface energy are means of the cell's two interfaces. The interface energy is against the bulk semiconductor and the strained contact, whose strain energy is the learned potential's, at the chemical potentials given, and against the pure element for any added atoms. A relaxation has settled once its forces are under 0.12 eV/Å and the next step promises under 0.03 eV, or once they are under 0.35 eV/Å and two steps have gained under 0.03 eV.", "check_against_measurements": {"summary": "This method failed its comparison with measurements on such contacts. Against published barriers of 12 compound contacts on Si and Ge, half of them sputtered nitrides and most with one reading, it was 0.30 eV off (root mean square). The difference between two contacts was 0.36 eV off, which is worse than the 0.26 eV of predicting none, and had the right sign in only 7 of 18 pairs that differ by 0.2 eV or more. Three of the nitrides, including the worst miss, had an amorphous layer at the interface, which the calculation lacks, but it fails without them too. SiGe and interface energies are unchecked. So these values are this method's, and aren't known to be a real contact's.", "properties": {}}, "notes": ["every interface is clean and at 0 K; the search lets the outer 3 to 4 Å of each crystal mix, which for a reactive metal can take up most or all of the contact, as that may be only 11 Å thick", "the search is short and can miss the lowest arrangement, and the barriers have no image lowering or band bending", "the k-mesh is shifted to leave out the zone's centre, so states at a band's very edge aren't sampled; a negative barrier means that the Fermi level lies in the band, and its size is rough", "VASP supplied the band edges' small steps from the k-mesh to the true extrema, and the spin–orbit shift"], "electron_barrier_eV": 0.61, "hole_barrier_eV": 0.51, "hse06_band_gap_eV": 1.12, "interface_energy_J_per_m2": 1.04, "values_are": "means over the cells", "cells_without_a_result": 0, "barrier_standard_error_eV": 0.07, "barrier_standard_error_is": "from the 0.14 eV by which such a contact's cells usually scatter", "chemical_potentials_against_the_elements_eV": {"Si": 0.0, "Ni": -0.68, "Al": -0.68}, "cells": [{"contact_face": "(100)", "contact_strains_percent": [-1.3, -5.0], "area_angstrom2": 76.9, "formula": "Al41Ni50Si101", "electron_barrier_eV": 0.64, "hole_barrier_eV": 0.48, "interface_energy_J_per_m2": 0.92, "rough_electron_barriers_at_the_semiconductors_upper_and_lower_faces_from_the_field_in_its_middle_eV": [0.56, 0.71], "depth_of_the_deepest_atom_whose_bonding_differs_from_the_bulks_angstrom": 6.3, "k_mesh": [4, 4, 1], "largest_force_eV_per_angstrom": 0.091, "relaxation_settled": true, "thickest_mixed_layer_angstrom": 1.3, "contact_atoms": 91, "contact_atoms_over_3.6_angstrom_from_the_semiconductors": 53, "structure_from_the_learned_potential": {"lattice_angstrom": [[-7.693, 0.0, 0.0], [1.923, -9.993, 0.0], [-1.915, -4.598, 39.115]], "species": ["Ni", "Ni", "Ni", "Ni", "Ni", "Ni", "Ni", "Ni", "Ni", "Ni", "Al", "Al", "Al", "Al", "Al", "Al", "Al", "Al", "Al", "Al", "Ni", "Ni", "Ni", "Ni", "Ni", "Ni", "Ni", "Ni", "Ni", "Si", "Si", "Si", "Si", "Si", "Si", "Si", "Si", "Si", "Si", "Ni", "Si", "Si", "Si", "Si", "Si", "Si", "Si", "Si", "Si", "Si", "Si", "Si", "Si", "Si", "Si", "Si", "Si", "Si", "Si", "Si", "Si", "Si", "Si", "Si", "Si", "Si", "Si", "Si", "Si", "Si", "Si", "Si", "Si", "Si", "Si", "Si", "Si", "Si", "Si", "Si", "Si", "Si", "Si", "Si", "Si", "Si", "Si", "Si", "Si", "Si", "Si", "Si", "Si", "Si", "Si", "Si", "Si", "Si", "Si", "Si", "Si", "Si", "Si", "Si", "Si", "Si", "Si", "Si", "Si", "Si", "Si", "Si", "Si", "Si", "Si", "Si", "Si", "Si", "Si", "Si", "Si", "Si", "Si", "Si", "Ni", "Si", "Si", "Si", "Si", "Si", "Al", "Ni", "Si", "Si", "Ni", "Ni", "Ni", "Ni", "Ni", "Ni", "Ni", "Ni", "Al", "Al", "Al", "Al", "Al", "Al", "Al", "Al", "Al", "Al", "Ni", "Ni", "Ni", "Ni", "Ni", "Ni", "Ni", "Ni", "Ni", "Ni", "Al", "Al", "Al", "Al", "Al", "Al", "Al", "Al", "Al", "Al", "Ni", "Ni", "Ni", "Ni", "Ni", "Ni", "Ni", "Ni", "Ni", "Ni", "Al", "Al", "Al", "Al", "Al", "Al", "Al", "Al", "Al", "Al"], "cartesian_positions_angstrom": [[-3.864, -0.77, -15.225], [-5.795, -6.774, -15.233], [-3.859, -4.83, -15.184], [-0.017, -4.834, -15.162], [-1.957, -6.795, -15.169], [-0.018, -0.768, -15.149], [-0.051, -8.748, -15.164], [-1.957, -2.816, -15.162], [-5.755, -2.82, -15.162], [-3.851, -8.76, -15.145], [0.001, -2.801, -13.791], [-2.009, -0.745, -13.736], [-5.72, -0.811, -13.732], [-5.816, -8.743, -13.737], [-3.848, -2.802, -13.733], [-5.768, -4.872, -13.684], [-1.977, -4.817, -13.671], [-1.947, -8.771, -13.648], [-0.001, -6.752, -13.644], [-3.881, -6.816, -13.633], [-0.031, -0.806, -12.292], [-1.852, -2.686, -12.244], [-5.762, -2.935, -12.24], [-3.975, -8.9, -12.172], [0.006, -8.634, -12.092], [-0.091, -4.612, -12.098], [-3.959, -5.059, -11.906], [-1.821, -6.636, -11.892], [-5.675, -7.076, -11.735], [-5.72, -0.896, -11.036], [-2.022, -0.716, -11.023], [-3.813, -2.704, -11.092], [-1.999, -8.877, -10.973], [0.04, -2.646, -10.831], [-1.981, -4.596, -10.812], [-5.911, -4.861, -10.796], [-5.8, -9.131, -10.641], [0.049, -6.741, -10.628], [-3.717, -7.012, -10.602], [-3.874, -0.784, -9.768], [0.018, -2.538, -8.388], [-5.837, -4.018, -8.584], [-3.871, -2.798, -8.67], [-1.867, -3.928, -8.558], [-5.77, -10.14, -8.417], [-0.042, -7.081, -8.249], [-3.775, -7.084, -8.227], [-3.857, -0.782, -7.38], [-5.767, -6.011, -7.415], [-1.901, -5.914, -7.408], [-0.043, -9.304, -7.405], [-3.809, -9.299, -7.395], [0.0, -2.221, -5.104], [0.0, -8.883, -5.104], [-3.846, -2.221, -5.104], [-3.846, -8.883, -5.104], [-5.77, -5.552, -5.104], [-1.923, -5.552, -5.104], [-5.77, -1.11, -4.318], [-5.77, -7.773, -4.318], [-1.923, -1.11, -4.318], [-1.923, -7.773, -4.318], [-3.846, -4.442, -4.318], [0.0, -4.442, -4.318], [-5.77, -1.11, -1.963], [-5.77, -7.773, -1.963], [-1.923, -1.11, -1.963], [-1.923, -7.773, -1.963], [-3.846, -4.442, -1.963], [0.0, -4.442, -1.963], [-3.846, 0.0, -1.178], [-3.846, -6.662, -1.178], [0.0, 0.0, -1.178], [0.0, -6.662, -1.178], [-1.923, -3.331, -1.178], [-5.77, -3.331, -1.178], [-3.846, 0.0, 1.178], [-3.846, -6.662, 1.178], [0.0, 0.0, 1.178], [0.0, -6.662, 1.178], [-1.923, -3.331, 1.178], [-5.77, -3.331, 1.178], [0.0, -8.883, 1.963], [-1.923, -5.552, 1.963], [-3.846, -8.883, 1.963], [-5.77, -5.552, 1.963], [0.0, -2.221, 1.963], [-3.846, -2.221, 1.963], [0.0, -8.883, 4.318], [-1.923, -5.552, 4.318], [-3.846, -8.883, 4.318], [-5.77, -5.552, 4.318], [0.0, -2.221, 4.318], [-3.846, -2.221, 4.318], [-5.77, -7.773, 5.104], [0.0, -4.442, 5.104], [-1.923, -7.773, 5.104], [-3.846, -4.442, 5.104], [-5.77, -1.11, 5.104], [-1.923, -1.11, 5.104], [-1.927, -1.144, 7.444], [-5.773, -7.746, 7.446], [-1.932, -7.748, 7.449], [-5.779, -1.16, 7.453], [-0.0, -4.445, 7.496], [-3.857, -4.44, 7.493], [-1.933, -9.992, 8.114], [-5.774, -9.984, 8.128], [-3.855, -6.657, 8.277], [-0.004, -6.664, 8.279], [-1.929, -3.35, 8.322], [-5.775, -3.369, 8.37], [-1.933, -9.956, 10.411], [-5.782, -9.934, 10.432], [-3.852, -6.651, 10.648], [-0.018, -6.656, 10.651], [-1.936, -3.305, 10.745], [-5.781, -3.338, 10.808], [-3.841, -8.929, 11.27], [-0.027, -8.933, 11.28], [0.002, -2.079, 11.332], [-3.872, -2.08, 11.349], [-1.934, -5.588, 11.55], [-5.783, -5.737, 11.703], [-5.788, -4.114, 13.253], [-3.804, -9.37, 13.571], [-0.076, -9.421, 13.579], [0.03, -1.514, 13.599], [-3.897, -1.485, 13.615], [-5.782, -7.298, 13.664], [-1.937, -3.8, 13.703], [-1.941, -6.248, 13.705], [0.152, -5.388, 13.924], [-4.03, -5.376, 13.924], [-5.781, -9.382, 14.748], [-1.93, -1.54, 14.776], [-1.946, -9.336, 14.853], [-5.785, -1.432, 14.862], [0.009, -7.45, 14.922], [-3.887, -7.427, 14.934], [0.034, -3.361, 14.98], [-3.905, -3.351, 14.98], [-1.936, -7.354, 16.365], [-5.783, -3.428, 16.436], [-0.002, -9.416, 16.433], [-3.872, -9.406, 16.446], [-5.786, -7.376, 16.449], [-3.852, -1.375, 16.454], [-0.019, -1.381, 16.458], [-1.935, -3.403, 16.478], [-0.028, -5.396, 16.476], [-3.846, -5.391, 16.478], [-3.854, -7.388, 17.883], [-0.019, -7.391, 17.886], [-3.868, -3.395, 17.909], [-0.003, -3.401, 17.911], [-1.931, -9.383, 17.906], [-5.787, -9.395, 17.946], [-5.784, -1.381, 17.938], [-1.935, -1.378, 17.942], [-5.783, -5.401, 17.979], [-1.936, -5.4, 17.979], [-5.781, -7.398, 19.438], [-5.781, -3.389, 19.438], [-0.008, -5.398, 19.448], [-1.936, -7.4, 19.425], [-3.853, -9.379, 19.423], [-0.014, -1.399, 19.434], [-1.938, -3.387, 19.428], [-3.863, -5.397, 19.449], [-0.018, -9.381, 19.435], [-3.859, -1.391, 19.427], [-0.019, -7.4, 20.948], [-0.019, -3.388, 20.929], [-1.934, -5.394, 20.906], [-3.847, -7.401, 20.949], [-5.776, -9.386, 20.923], [-1.941, -1.398, 20.936], [-3.855, -3.385, 20.934], [-5.781, -5.395, 20.944], [-1.938, -9.379, 20.929], [-5.781, -1.39, 20.917], [-5.776, -7.4, 22.426], [-5.788, -3.381, 22.418], [-0.028, -5.389, 22.435], [-1.932, -7.391, 22.454], [-3.853, -9.396, 22.436], [-0.007, -1.399, 22.418], [-1.936, -3.396, 22.44], [-3.84, -5.388, 22.433], [-0.013, -9.387, 22.423], [-3.872, -1.393, 22.421]]}, "structure_relaxed_in_r2scan": {"lattice_angstrom": [[-7.693, 0.0, 0.0], [1.923, -9.993, 0.0], [-1.918, -4.604, 39.138]], "species": ["Ni", "Ni", "Ni", "Ni", "Ni", "Ni", "Ni", "Ni", "Ni", "Ni", "Al", "Al", "Al", "Al", "Al", "Al", "Al", "Al", "Al", "Al", "Ni", "Ni", "Ni", "Ni", "Ni", "Ni", "Ni", "Ni", "Ni", "Si", "Si", "Si", "Si", "Si", "Si", "Si", "Si", "Si", "Si", "Ni", "Si", "Si", "Si", "Si", "Si", "Si", "Si", "Si", "Si", "Si", "Si", "Si", "Si", "Si", "Si", "Si", "Si", "Si", "Si", "Si", "Si", "Si", "Si", "Si", "Si", "Si", "Si", "Si", "Si", "Si", "Si", "Si", "Si", "Si", "Si", "Si", "Si", "Si", "Si", "Si", "Si", "Si", "Si", "Si", "Si", "Si", "Si", "Si", "Si", "Si", "Si", "Si", "Si", "Si", "Si", "Si", "Si", "Si", "Si", "Si", "Si", "Si", "Si", "Si", "Si", "Si", "Si", "Si", "Si", "Si", "Si", "Si", "Si", "Si", "Si", "Si", "Si", "Si", "Si", "Si", "Si", "Si", "Si", "Si", "Ni", "Si", "Si", "Si", "Si", "Si", "Al", "Ni", "Si", "Si", "Ni", "Ni", "Ni", "Ni", "Ni", "Ni", "Ni", "Ni", "Al", "Al", "Al", "Al", "Al", "Al", "Al", "Al", "Al", "Al", "Ni", "Ni", "Ni", "Ni", "Ni", "Ni", "Ni", "Ni", "Ni", "Ni", "Al", "Al", "Al", "Al", "Al", "Al", "Al", "Al", "Al", "Al", "Ni", "Ni", "Ni", "Ni", "Ni", "Ni", "Ni", "Ni", "Ni", "Ni", "Al", "Al", "Al", "Al", "Al", "Al", "Al", "Al", "Al", "Al"], "cartesian_positions_angstrom": [[-3.86, -0.769, -15.223], [-5.788, -6.785, -15.261], [-3.871, -4.827, -15.193], [-0.012, -4.828, -15.181], [-1.936, -6.789, -15.198], [-0.019, -0.769, -15.14], [-0.029, -8.75, -15.187], [-1.948, -2.81, -15.156], [-5.773, -2.831, -15.163], [-3.859, -8.771, -15.163], [-0.012, -2.81, -13.769], [-1.991, -0.759, -13.72], [-5.737, -0.789, -13.726], [-5.798, -8.741, -13.73], [-3.863, -2.812, -13.738], [-5.77, -4.862, -13.672], [-1.958, -4.839, -13.679], [-1.932, -8.763, -13.678], [-0.005, -6.773, -13.648], [-3.875, -6.79, -13.669], [-0.025, -0.79, -12.225], [-1.912, -2.771, -12.244], [-5.804, -2.841, -12.231], [-3.918, -8.783, -12.145], [0.045, -8.705, -12.065], [-0.044, -4.695, -12.057], [-3.883, -4.961, -11.936], [-1.917, -6.755, -11.889], [-5.728, -6.948, -11.817], [-5.723, -0.829, -11.011], [-2.008, -0.779, -10.988], [-3.858, -2.702, -11.064], [-1.959, -8.938, -10.982], [-0.01, -2.685, -10.87], [-1.936, -4.666, -10.796], [-5.85, -4.792, -10.795], [-5.768, -9.038, -10.659], [0.014, -6.746, -10.649], [-3.798, -6.943, -10.605], [-3.876, -0.804, -9.745], [0.016, -2.543, -8.408], [-5.841, -4.024, -8.561], [-3.868, -2.809, -8.617], [-1.858, -3.944, -8.551], [-5.762, -10.135, -8.443], [-0.053, -7.091, -8.262], [-3.783, -7.085, -8.232], [-3.847, -0.799, -7.34], [-5.777, -6.033, -7.406], [-1.906, -5.926, -7.4], [-0.036, -9.316, -7.41], [-3.806, -9.312, -7.398], [0.0, -2.221, -5.104], [0.0, -8.883, -5.104], [-3.846, -2.221, -5.104], [-3.846, -8.883, -5.104], [-5.77, -5.552, -5.104], [-1.923, -5.552, -5.104], [-5.77, -1.11, -4.318], [-5.77, -7.773, -4.318], [-1.923, -1.11, -4.318], [-1.923, -7.773, -4.318], [-3.846, -4.442, -4.318], [0.0, -4.442, -4.318], [-5.77, -1.11, -1.963], [-5.77, -7.773, -1.963], [-1.923, -1.11, -1.963], [-1.923, -7.773, -1.963], [-3.846, -4.442, -1.963], [0.0, -4.442, -1.963], [-3.846, 0.0, -1.178], [-3.846, -6.662, -1.178], [0.0, 0.0, -1.178], [0.0, -6.662, -1.178], [-1.923, -3.331, -1.178], [-5.77, -3.331, -1.178], [-3.846, 0.0, 1.178], [-3.846, -6.662, 1.178], [0.0, 0.0, 1.178], [0.0, -6.662, 1.178], [-1.923, -3.331, 1.178], [-5.77, -3.331, 1.178], [0.0, -8.883, 1.963], [-1.923, -5.552, 1.963], [-3.846, -8.883, 1.963], [-5.77, -5.552, 1.963], [0.0, -2.221, 1.963], [-3.846, -2.221, 1.963], [0.0, -8.883, 4.318], [-1.923, -5.552, 4.318], [-3.846, -8.883, 4.318], [-5.77, -5.552, 4.318], [0.0, -2.221, 4.318], [-3.846, -2.221, 4.318], [-5.77, -7.773, 5.104], [0.0, -4.442, 5.104], [-1.923, -7.773, 5.104], [-3.846, -4.442, 5.104], [-5.77, -1.11, 5.104], [-1.923, -1.11, 5.104], [-1.925, -1.13, 7.446], [-5.773, -7.738, 7.447], [-1.929, -7.734, 7.453], [-5.776, -1.144, 7.45], [0.003, -4.434, 7.492], [-3.86, -4.434, 7.49], [-1.931, -9.976, 8.115], [-5.77, -9.973, 8.129], [-3.856, -6.647, 8.285], [0.0, -6.65, 8.285], [-1.93, -3.341, 8.31], [-5.774, -3.347, 8.352], [-1.926, -9.947, 10.414], [-5.78, -9.926, 10.434], [-3.865, -6.636, 10.666], [0.002, -6.641, 10.665], [-1.932, -3.308, 10.724], [-5.78, -3.345, 10.773], [-3.841, -8.917, 11.292], [-0.021, -8.919, 11.302], [0.009, -2.077, 11.339], [-3.877, -2.081, 11.344], [-1.929, -5.59, 11.544], [-5.781, -5.65, 11.706], [-5.782, -4.065, 13.377], [-3.812, -9.387, 13.594], [-0.056, -9.427, 13.596], [0.021, -1.506, 13.609], [-3.895, -1.504, 13.618], [-5.784, -7.38, 13.627], [-1.937, -3.816, 13.736], [-1.936, -6.236, 13.703], [0.171, -5.391, 13.919], [-4.041, -5.385, 13.922], [-5.78, -9.409, 14.787], [-1.934, -1.544, 14.776], [-1.942, -9.392, 14.862], [-5.783, -1.458, 14.847], [0.006, -7.442, 14.903], [-3.88, -7.424, 14.908], [0.011, -3.364, 14.982], [-3.884, -3.362, 14.985], [-1.937, -7.373, 16.358], [-5.782, -3.438, 16.414], [-0.005, -9.423, 16.431], [-3.871, -9.416, 16.433], [-5.785, -7.381, 16.421], [-3.847, -1.383, 16.447], [-0.022, -1.389, 16.453], [-1.935, -3.402, 16.49], [-0.045, -5.401, 16.469], [-3.825, -5.398, 16.469], [-3.859, -7.398, 17.875], [-0.019, -7.4, 17.872], [-3.873, -3.397, 17.9], [0.007, -3.402, 17.905], [-1.938, -9.375, 17.894], [-5.787, -9.391, 17.933], [-5.779, -1.411, 17.926], [-1.934, -1.399, 17.958], [-5.78, -5.404, 17.955], [-1.937, -5.407, 17.997], [-5.784, -7.404, 19.43], [-5.779, -3.396, 19.44], [0.001, -5.405, 19.442], [-1.935, -7.411, 19.425], [-3.854, -9.388, 19.416], [-0.008, -1.404, 19.431], [-1.937, -3.393, 19.433], [-3.872, -5.402, 19.444], [-0.019, -9.385, 19.428], [-3.863, -1.396, 19.429], [-0.016, -7.406, 20.958], [-0.012, -3.398, 20.945], [-1.935, -5.403, 20.882], [-3.856, -7.41, 20.956], [-5.774, -9.392, 20.928], [-1.936, -1.4, 20.946], [-3.858, -3.395, 20.955], [-5.783, -5.403, 20.962], [-1.941, -9.387, 20.946], [-5.783, -1.391, 20.935], [-5.78, -7.403, 22.451], [-5.786, -3.39, 22.44], [-0.036, -5.404, 22.451], [-1.936, -7.389, 22.465], [-3.858, -9.392, 22.455], [-0.004, -1.407, 22.437], [-1.931, -3.413, 22.447], [-3.834, -5.398, 22.447], [-0.012, -9.389, 22.434], [-3.867, -1.4, 22.431]]}}, {"contact_face": "(100)", "contact_strains_percent": [4.7, -5.0], "area_angstrom2": 89.7, "formula": "Al44Ni56Si115", "electron_barrier_eV": 0.62, "hole_barrier_eV": 0.5, "interface_energy_J_per_m2": 1.05, "rough_electron_barriers_at_the_semiconductors_upper_and_lower_faces_from_the_field_in_its_middle_eV": [0.51, 0.73], "depth_of_the_deepest_atom_whose_bonding_differs_from_the_bulks_angstrom": 6.3, "k_mesh": [4, 2, 1], "largest_force_eV_per_angstrom": 0.085, "relaxation_settled": true, "thickest_mixed_layer_angstrom": 0.8, "contact_atoms": 100, "contact_atoms_over_3.6_angstrom_from_the_semiconductors": 57, "structure_from_the_learned_potential": {"lattice_angstrom": [[0.0, 6.662, 0.0], [-13.463, -3.331, 0.0], [1.249, 1.085, 38.22]], "species": ["Ni", "Ni", "Ni", "Ni", "Ni", "Ni", "Ni", "Ni", "Ni", "Ni", "Ni", "Al", "Al", "Al", "Al", "Al", "Al", "Al", "Al", "Al", "Al", "Al", "Ni", "Ni", "Ni", "Ni", "Ni", "Ni", "Ni", "Ni", "Ni", "Ni", "Ni", "Si", "Si", "Si", "Si", "Si", "Si", "Si", "Si", "Si", "Si", "Si", "Si", "Si", "Si", "Si", "Si", "Si", "Si", "Si", "Si", "Si", "Si", "Si", "Si", "Si", "Si", "Si", "Si", "Si", "Si", "Si", "Si", "Si", "Si", "Si", "Si", "Si", "Si", "Si", "Si", "Si", "Si", "Si", "Si", "Si", "Si", "Si", "Si", "Si", "Si", "Si", "Si", "Si", "Si", "Si", "Si", "Si", "Si", "Si", "Si", "Si", "Si", "Si", "Si", "Si", "Si", "Si", "Si", "Si", "Si", "Si", "Si", "Si", "Si", "Si", "Si", "Si", "Si", "Si", "Si", "Si", "Si", "Si", "Si", "Si", "Si", "Si", "Si", "Si", "Si", "Si", "Si", "Si", "Si", "Si", "Si", "Si", "Si", "Si", "Si", "Si", "Si", "Si", "Si", "Si", "Si", "Si", "Ni", "Si", "Ni", "Si", "Si", "Si", "Si", "Si", "Si", "Si", "Ni", "Ni", "Ni", "Ni", "Ni", "Ni", "Ni", "Ni", "Ni", "Ni", "Al", "Al", "Al", "Al", "Al", "Al", "Al", "Al", "Al", "Al", "Al", "Ni", "Ni", "Ni", "Ni", "Ni", "Ni", "Ni", "Ni", "Ni", "Ni", "Ni", "Al", "Al", "Al", "Al", "Al", "Al", "Al", "Al", "Al", "Al", "Al", "Ni", "Ni", "Ni", "Ni", "Ni", "Ni", "Ni", "Ni", "Ni", "Ni", "Ni", "Al", "Al", "Al", "Al", "Al", "Al", "Al", "Al", "Al", "Al", "Al"], "cartesian_positions_angstrom": [[-12.146, 0.213, -14.818], [-1.153, 2.368, -14.824], [-13.393, 2.962, -14.813], [-10.92, -2.513, -14.76], [-3.611, 1.208, -14.779], [-2.392, 5.168, -14.757], [-7.274, 2.706, -14.74], [-6.067, -0.005, -14.723], [-8.465, -1.273, -14.702], [-9.709, 1.424, -14.711], [-4.844, 3.974, -14.685], [-0.52, 4.304, -13.443], [-12.792, -1.754, -13.436], [-2.949, 3.177, -13.404], [-10.31, -0.582, -13.331], [-4.226, -0.646, -13.312], [-11.559, 2.153, -13.311], [-9.122, 3.371, -13.301], [-1.796, 0.476, -13.305], [-5.463, 2.034, -13.306], [-7.876, 0.692, -13.267], [-6.662, 4.667, -13.242], [-13.426, 2.916, -12.101], [-12.202, 0.072, -11.934], [-1.095, 2.41, -11.915], [-2.31, 5.143, -11.888], [-11.043, -2.472, -11.838], [-9.812, 1.353, -11.815], [-4.586, 4.106, -11.847], [-3.615, 1.405, -11.805], [-5.965, 0.312, -11.613], [-7.508, 2.507, -11.563], [-8.523, -1.626, -11.569], [-0.423, 4.446, -10.738], [-12.996, -2.077, -10.672], [-4.006, -0.557, -10.606], [-10.471, -0.541, -10.58], [-2.778, 3.216, -10.606], [-5.39, 2.35, -10.561], [-6.454, 4.692, -10.59], [-9.476, 3.211, -10.512], [-8.025, 0.445, -10.516], [-13.428, 1.177, -8.331], [-13.388, -3.066, -8.464], [-11.34, -0.058, -8.396], [-5.761, 3.33, -8.344], [-2.064, 3.312, -8.349], [-3.857, -0.065, -8.283], [-7.705, 0.066, -8.211], [-9.595, 3.334, -8.188], [-1.92, 1.108, -7.512], [-5.749, 1.114, -7.463], [-7.675, 4.466, -7.48], [-11.503, -2.183, -7.423], [-3.877, 4.433, -7.425], [-9.606, 1.141, -7.4], [-7.693, 4.442, -5.104], [-3.846, 4.442, -5.104], [-5.77, 1.11, -5.104], [0.0, 4.442, -5.104], [-1.923, 1.11, -5.104], [-9.616, 1.11, -5.104], [-11.539, -2.221, -5.104], [-5.77, -1.11, -4.318], [-1.923, 5.552, -4.318], [-3.846, 2.221, -4.318], [-11.539, 2.221, -4.318], [0.0, 2.221, -4.318], [-7.693, 2.221, -4.318], [-9.616, -1.11, -4.318], [-5.77, -1.11, -1.963], [-1.923, 5.552, -1.963], [-3.846, 2.221, -1.963], [-11.539, 2.221, -1.963], [0.0, 2.221, -1.963], [-7.693, 2.221, -1.963], [-9.616, -1.11, -1.963], [-3.846, 0.0, -1.178], [0.0, 6.662, -1.178], [-1.923, 3.331, -1.178], [-9.616, 3.331, -1.178], [-11.539, 0.0, -1.178], [-5.77, 3.331, -1.178], [-7.693, 0.0, -1.178], [-3.846, 0.0, 1.178], [0.0, 6.662, 1.178], [-1.923, 3.331, 1.178], [-9.616, 3.331, 1.178], [-11.539, 0.0, 1.178], [-5.77, 3.331, 1.178], [-7.693, 0.0, 1.178], [-1.923, 1.11, 1.963], [-11.539, -2.221, 1.963], [0.0, 4.442, 1.963], [-7.693, 4.442, 1.963], [-9.616, 1.11, 1.963], [-3.846, 4.442, 1.963], [-5.77, 1.11, 1.963], [-1.923, 1.11, 4.318], [-11.539, -2.221, 4.318], [0.0, 4.442, 4.318], [-7.693, 4.442, 4.318], [-9.616, 1.11, 4.318], [-3.846, 4.442, 4.318], [-5.77, 1.11, 4.318], [0.0, 2.221, 5.104], [-9.616, -1.11, 5.104], [-11.539, 2.221, 5.104], [-5.77, -1.11, 5.104], [-7.693, 2.221, 5.104], [-1.923, 5.552, 5.104], [-3.846, 2.221, 5.104], [-7.718, 2.232, 7.43], [-9.641, -1.125, 7.449], [-5.733, -1.1, 7.452], [-11.554, 2.202, 7.454], [-0.013, 2.242, 7.463], [-3.822, 2.184, 7.501], [-1.962, 5.56, 7.5], [-7.691, -0.007, 8.119], [-5.768, 3.321, 8.147], [-0.008, 0.012, 8.191], [-9.648, 3.321, 8.247], [-11.549, -0.012, 8.281], [-1.919, 3.347, 8.327], [-3.864, -0.012, 8.434], [-7.704, -0.018, 10.418], [-5.802, 3.307, 10.456], [-13.426, 3.344, 10.518], [-9.626, 3.313, 10.619], [-11.536, -0.023, 10.664], [-1.888, 3.397, 10.726], [-3.878, 0.007, 10.986], [-7.69, 4.46, 11.222], [-9.558, 1.061, 11.305], [-5.94, 1.156, 11.399], [-1.788, 1.146, 11.467], [-13.386, 1.214, 11.483], [-3.957, 4.282, 11.49], [-11.536, -2.27, 11.499], [-4.867, -0.797, 13.115], [-7.763, 4.604, 13.531], [-10.769, 3.355, 13.555], [-6.608, 1.791, 13.574], [-9.083, 0.832, 13.574], [-12.773, 2.157, 13.614], [-0.721, 1.317, 13.622], [-4.085, 3.323, 13.653], [-2.985, 0.227, 13.741], [-11.655, -1.236, 13.768], [-13.387, -0.068, 14.705], [-9.586, -1.209, 14.706], [-11.047, 1.035, 14.706], [-8.438, 2.737, 14.724], [-7.188, -0.153, 14.721], [-5.998, 3.786, 14.78], [-4.773, 1.263, 14.807], [-2.406, 2.3, 14.875], [-1.136, 6.093, 14.89], [-3.475, 4.982, 15.035], [-10.396, 3.353, 16.068], [-5.395, -0.859, 16.213], [-12.753, 2.012, 16.278], [-9.094, 0.626, 16.266], [-0.48, 1.448, 16.308], [-7.853, 4.579, 16.282], [-1.689, 4.15, 16.317], [-6.647, 1.85, 16.292], [-11.541, -0.648, 16.358], [-2.966, 0.348, 16.374], [-4.184, 3.054, 16.386], [-8.517, 2.595, 17.625], [-10.93, 1.385, 17.691], [-1.099, 6.174, 17.705], [-7.24, -0.144, 17.682], [-9.695, -1.42, 17.689], [-12.112, -2.637, 17.724], [-6.034, 3.817, 17.721], [-3.578, 5.026, 17.74], [-4.814, 1.074, 17.746], [-2.333, 2.251, 17.78], [-13.364, 0.098, 17.789], [-0.499, 1.474, 19.178], [-12.747, 2.086, 19.171], [-11.511, -0.634, 19.164], [-2.961, 0.3, 19.175], [-1.746, 4.239, 19.173], [-5.422, -0.897, 19.151], [-4.199, 3.043, 19.172], [-7.863, 4.533, 19.144], [-6.662, 1.836, 19.135], [-10.289, 3.299, 19.153], [-9.085, 0.593, 19.12], [-1.133, 6.195, 20.596], [-13.368, 0.135, 20.602], [-12.127, -2.612, 20.594], [-3.589, 5.01, 20.584], [-2.363, 2.274, 20.594], [-6.031, 3.787, 20.589], [-4.816, 1.069, 20.586], [-8.461, 2.545, 20.594], [-7.248, -0.149, 20.571], [-10.895, 1.326, 20.592], [-9.674, -1.393, 20.581], [-0.524, 1.501, 22.008], [-12.756, 2.098, 22.002], [-11.511, -0.652, 21.994], [-2.985, 0.318, 22.028], [-1.766, 4.265, 22.023], [-5.416, -0.901, 22.034], [-4.202, 3.052, 22.036], [-7.848, 4.518, 22.029], [-6.634, 1.807, 22.038], [-10.284, 3.288, 22.024], [-9.052, 0.557, 22.024]]}, "structure_relaxed_in_r2scan": {"lattice_angstrom": [[0.0, 6.662, 0.0], [-13.463, -3.331, 0.0], [1.25, 1.078, 38.209]], "species": ["Ni", "Ni", "Ni", "Ni", "Ni", "Ni", "Ni", "Ni", "Ni", "Ni", "Ni", "Al", "Al", "Al", "Al", "Al", "Al", "Al", "Al", "Al", "Al", "Al", "Ni", "Ni", "Ni", "Ni", "Ni", "Ni", "Ni", "Ni", "Ni", "Ni", "Ni", "Si", "Si", "Si", "Si", "Si", "Si", "Si", "Si", "Si", "Si", "Si", "Si", "Si", "Si", "Si", "Si", "Si", "Si", "Si", "Si", "Si", "Si", "Si", "Si", "Si", "Si", "Si", "Si", "Si", "Si", "Si", "Si", "Si", "Si", "Si", "Si", "Si", "Si", "Si", "Si", "Si", "Si", "Si", "Si", "Si", "Si", "Si", "Si", "Si", "Si", "Si", "Si", "Si", "Si", "Si", "Si", "Si", "Si", "Si", "Si", "Si", "Si", "Si", "Si", "Si", "Si", "Si", "Si", "Si", "Si", "Si", "Si", "Si", "Si", "Si", "Si", "Si", "Si", "Si", "Si", "Si", "Si", "Si", "Si", "Si", "Si", "Si", "Si", "Si", "Si", "Si", "Si", "Si", "Si", "Si", "Si", "Si", "Si", "Si", "Si", "Si", "Si", "Si", "Si", "Si", "Si", "Si", "Ni", "Si", "Ni", "Si", "Si", "Si", "Si", "Si", "Si", "Si", "Ni", "Ni", "Ni", "Ni", "Ni", "Ni", "Ni", "Ni", "Ni", "Ni", "Al", "Al", "Al", "Al", "Al", "Al", "Al", "Al", "Al", "Al", "Al", "Ni", "Ni", "Ni", "Ni", "Ni", "Ni", "Ni", "Ni", "Ni", "Ni", "Ni", "Al", "Al", "Al", "Al", "Al", "Al", "Al", "Al", "Al", "Al", "Al", "Ni", "Ni", "Ni", "Ni", "Ni", "Ni", "Ni", "Ni", "Ni", "Ni", "Ni", "Al", "Al", "Al", "Al", "Al", "Al", "Al", "Al", "Al", "Al", "Al"], "cartesian_positions_angstrom": [[-12.148, 0.234, -14.799], [-1.165, 2.384, -14.809], [-13.397, 2.975, -14.814], [-10.936, -2.517, -14.744], [-3.609, 1.236, -14.759], [-2.393, 5.2, -14.734], [-7.286, 2.719, -14.713], [-6.059, 0.009, -14.755], [-8.477, -1.26, -14.728], [-9.713, 1.432, -14.698], [-4.841, 3.997, -14.69], [-0.517, 4.331, -13.446], [-12.81, -1.746, -13.439], [-2.967, 3.218, -13.392], [-10.324, -0.568, -13.349], [-4.23, -0.623, -13.319], [-11.548, 2.15, -13.288], [-9.133, 3.386, -13.308], [-1.794, 0.497, -13.296], [-5.459, 2.048, -13.321], [-7.854, 0.684, -13.289], [-6.673, 4.697, -13.267], [-13.412, 2.938, -12.081], [-12.216, 0.052, -11.946], [-1.122, 2.474, -11.924], [-2.28, 5.14, -11.91], [-11.073, -2.442, -11.871], [-9.72, 1.291, -11.802], [-4.613, 4.195, -11.798], [-3.636, 1.46, -11.801], [-5.912, 0.314, -11.604], [-7.464, 2.565, -11.63], [-8.629, -1.528, -11.622], [-0.389, 4.452, -10.756], [-13.022, -2.023, -10.688], [-3.934, -0.513, -10.626], [-10.517, -0.535, -10.573], [-2.804, 3.254, -10.597], [-5.394, 2.402, -10.542], [-6.555, 4.76, -10.637], [-9.47, 3.238, -10.575], [-7.949, 0.46, -10.527], [-13.435, 1.188, -8.309], [-13.393, -3.059, -8.464], [-11.356, -0.042, -8.373], [-5.754, 3.264, -8.312], [-2.065, 3.328, -8.342], [-3.847, -0.069, -8.286], [-7.698, 0.059, -8.215], [-9.588, 3.337, -8.228], [-1.92, 1.112, -7.508], [-5.741, 1.082, -7.436], [-7.659, 4.444, -7.497], [-11.495, -2.187, -7.43], [-3.894, 4.422, -7.422], [-9.595, 1.145, -7.403], [-7.693, 4.442, -5.104], [-3.846, 4.442, -5.104], [-5.77, 1.11, -5.104], [0.0, 4.442, -5.104], [-1.923, 1.11, -5.104], [-9.616, 1.11, -5.104], [-11.539, -2.221, -5.104], [-5.77, -1.11, -4.318], [-1.923, 5.552, -4.318], [-3.846, 2.221, -4.318], [-11.539, 2.221, -4.318], [0.0, 2.221, -4.318], [-7.693, 2.221, -4.318], [-9.616, -1.11, -4.318], [-5.77, -1.11, -1.963], [-1.923, 5.552, -1.963], [-3.846, 2.221, -1.963], [-11.539, 2.221, -1.963], [0.0, 2.221, -1.963], [-7.693, 2.221, -1.963], [-9.616, -1.11, -1.963], [-3.846, 0.0, -1.178], [0.0, 6.662, -1.178], [-1.923, 3.331, -1.178], [-9.616, 3.331, -1.178], [-11.539, 0.0, -1.178], [-5.77, 3.331, -1.178], [-7.693, 0.0, -1.178], [-3.846, 0.0, 1.178], [0.0, 6.662, 1.178], [-1.923, 3.331, 1.178], [-9.616, 3.331, 1.178], [-11.539, 0.0, 1.178], [-5.77, 3.331, 1.178], [-7.693, 0.0, 1.178], [-1.923, 1.11, 1.963], [-11.539, -2.221, 1.963], [0.0, 4.442, 1.963], [-7.693, 4.442, 1.963], [-9.616, 1.11, 1.963], [-3.846, 4.442, 1.963], [-5.77, 1.11, 1.963], [-1.923, 1.11, 4.318], [-11.539, -2.221, 4.318], [0.0, 4.442, 4.318], [-7.693, 4.442, 4.318], [-9.616, 1.11, 4.318], [-3.846, 4.442, 4.318], [-5.77, 1.11, 4.318], [0.0, 2.221, 5.104], [-9.616, -1.11, 5.104], [-11.539, 2.221, 5.104], [-5.77, -1.11, 5.104], [-7.693, 2.221, 5.104], [-1.923, 5.552, 5.104], [-3.846, 2.221, 5.104], [-7.709, 2.222, 7.434], [-9.637, -1.128, 7.454], [-5.732, -1.112, 7.447], [-11.544, 2.198, 7.455], [-0.006, 2.241, 7.462], [-3.816, 2.182, 7.502], [-1.958, 5.56, 7.5], [-7.681, -0.022, 8.116], [-5.761, 3.312, 8.155], [0.003, 0.008, 8.18], [-9.639, 3.311, 8.247], [-11.544, -0.019, 8.285], [-1.912, 3.346, 8.317], [-3.872, -0.024, 8.427], [-7.669, -0.043, 10.417], [-5.777, 3.288, 10.472], [-13.404, 3.342, 10.504], [-9.6, 3.291, 10.616], [-11.526, -0.037, 10.673], [-1.864, 3.394, 10.707], [-3.845, -0.004, 10.963], [-7.666, 4.436, 11.24], [-9.529, 1.024, 11.294], [-5.923, 1.138, 11.425], [-1.766, 1.143, 11.448], [-13.377, 1.212, 11.477], [-3.921, 4.258, 11.499], [-11.516, -2.299, 11.508], [-4.834, -0.738, 13.025], [-7.756, 4.578, 13.552], [-10.814, 3.398, 13.57], [-6.647, 1.8, 13.587], [-9.072, 0.802, 13.571], [-12.77, 2.14, 13.609], [-0.721, 1.346, 13.603], [-4.059, 3.284, 13.658], [-2.974, 0.268, 13.752], [-11.641, -1.186, 13.781], [-13.372, -0.062, 14.686], [-9.587, -1.228, 14.714], [-11.018, 1.056, 14.711], [-8.482, 2.72, 14.733], [-7.231, -0.153, 14.739], [-5.973, 3.775, 14.79], [-4.777, 1.295, 14.777], [-2.393, 2.278, 14.91], [-1.129, 6.118, 14.87], [-3.518, 5.011, 14.982], [-10.388, 3.362, 16.113], [-5.4, -0.854, 16.211], [-12.754, 2.031, 16.255], [-9.096, 0.623, 16.267], [-0.478, 1.452, 16.299], [-7.852, 4.571, 16.276], [-1.703, 4.178, 16.288], [-6.647, 1.845, 16.282], [-11.543, -0.653, 16.353], [-2.97, 0.342, 16.368], [-4.182, 3.068, 16.372], [-8.517, 2.596, 17.616], [-10.938, 1.386, 17.664], [-1.096, 6.177, 17.684], [-7.244, -0.142, 17.662], [-9.694, -1.417, 17.673], [-12.127, -2.634, 17.734], [-6.031, 3.82, 17.694], [-3.573, 5.038, 17.721], [-4.818, 1.072, 17.735], [-2.333, 2.27, 17.74], [-13.368, 0.116, 17.762], [-0.506, 1.49, 19.166], [-12.746, 2.089, 19.164], [-11.514, -0.63, 19.154], [-2.961, 0.31, 19.161], [-1.747, 4.243, 19.156], [-5.421, -0.894, 19.136], [-4.196, 3.042, 19.157], [-7.865, 4.536, 19.132], [-6.664, 1.842, 19.124], [-10.291, 3.305, 19.14], [-9.09, 0.595, 19.11], [-1.137, 6.204, 20.575], [-13.374, 0.152, 20.597], [-12.128, -2.604, 20.579], [-3.594, 5.015, 20.567], [-2.362, 2.277, 20.57], [-6.028, 3.792, 20.564], [-4.821, 1.074, 20.575], [-8.466, 2.553, 20.575], [-7.246, -0.145, 20.553], [-10.899, 1.331, 20.575], [-9.675, -1.39, 20.578], [-0.525, 1.512, 21.996], [-12.76, 2.108, 21.991], [-11.516, -0.64, 21.981], [-2.979, 0.327, 22.009], [-1.769, 4.277, 22.011], [-5.416, -0.902, 22.023], [-4.204, 3.061, 22.024], [-7.849, 4.515, 22.015], [-6.638, 1.82, 22.021], [-10.286, 3.288, 22.013], [-9.06, 0.562, 22.006]]}}, {"contact_face": "(210)", "contact_strains_percent": [4.1, 0.8], "area_angstrom2": 76.9, "formula": "Al36Ni42Si87", "electron_barrier_eV": 0.61, "hole_barrier_eV": 0.51, "interface_energy_J_per_m2": 1.05, "rough_electron_barriers_at_the_semiconductors_upper_and_lower_faces_from_the_field_in_its_middle_eV": [0.56, 0.66], "k_mesh": [4, 2, 1], "largest_force_eV_per_angstrom": 0.05, "relaxation_settled": true, "thickest_mixed_layer_angstrom": 1.2, "contact_atoms": 78, "contact_atoms_over_3.6_angstrom_from_the_semiconductors": 42, "structure_from_the_learned_potential": {"lattice_angstrom": [[0.0, 6.662, 0.0], [-11.539, 0.0, 0.0], [5.636, 1.363, 34.654]], "species": ["Al", "Al", "Al", "Al", "Ni", "Ni", "Ni", "Ni", "Al", "Al", "Al", "Al", "Ni", "Ni", "Ni", "Ni", "Si", "Al", "Al", "Al", "Ni", "Ni", "Ni", "Ni", "Si", "Si", "Si", "Al", "Si", "Si", "Si", "Si", "Si", "Si", "Si", "Si", "Si", "Si", "Si", "Si", "Si", "Si", "Si", "Si", "Si", "Si", "Si", "Si", "Si", "Si", "Si", "Si", "Si", "Si", "Si", "Si", "Si", "Si", "Si", "Si", "Si", "Si", "Si", "Si", "Si", "Si", "Si", "Si", "Si", "Si", "Si", "Si", "Si", "Si", "Si", "Si", "Si", "Si", "Si", "Si", "Si", "Si", "Si", "Si", "Si", "Si", "Si", "Si", "Si", "Si", "Si", "Si", "Si", "Si", "Si", "Si", "Si", "Si", "Si", "Si", "Si", "Si", "Si", "Si", "Si", "Si", "Si", "Si", "Ni", "Ni", "Si", "Si", "Ni", "Si", "Ni", "Ni", "Ni", "Al", "Al", "Al", "Al", "Ni", "Ni", "Ni", "Ni", "Al", "Al", "Al", "Al", "Ni", "Ni", "Ni", "Ni", "Al", "Al", "Al", "Al", "Ni", "Ni", "Ni", "Ni", "Al", "Al", "Al", "Al", "Ni", "Ni", "Ni", "Ni", "Al", "Al", "Al", "Al", "Ni", "Ni", "Ni", "Ni", "Al", "Al", "Al", "Al", "Ni", "Ni", "Ni", "Ni"], "cartesian_positions_angstrom": [[-1.902, 4.307, -13.814], [-7.672, 4.296, -13.844], [-10.552, 4.301, -13.817], [-4.759, 4.293, -13.798], [-9.081, 6.239, -13.196], [-3.352, 6.279, -13.151], [-0.446, 6.26, -13.136], [-6.223, 6.224, -13.172], [-1.881, 1.583, -12.573], [-10.531, 1.539, -12.591], [-4.804, 1.559, -12.592], [-7.66, 1.566, -12.604], [-6.244, 3.593, -11.962], [-9.118, 3.56, -11.939], [-0.515, 3.751, -11.847], [-3.23, 3.617, -11.752], [-1.914, 5.676, -11.382], [-7.662, 5.54, -11.249], [-10.485, 5.548, -11.227], [-4.783, 5.55, -11.217], [-9.018, 0.891, -10.686], [-6.311, 0.87, -10.684], [-3.4, 0.836, -10.634], [-0.398, 0.702, -10.615], [-10.57, 2.751, -10.305], [-4.854, 2.789, -10.295], [-1.755, 2.658, -10.222], [-7.655, 2.902, -10.099], [-7.691, 0.125, -8.622], [-3.832, 0.099, -8.44], [-0.02, 0.075, -8.415], [-9.736, 3.292, -8.168], [-5.655, 3.302, -8.147], [-1.909, 3.332, -8.036], [-7.698, 4.52, -7.673], [-5.774, 1.064, -7.465], [-9.614, 1.059, -7.466], [-3.814, 4.571, -7.451], [-1.924, 1.081, -7.408], [-0.018, 4.56, -7.43], [-5.77, 1.11, -5.104], [-7.693, 4.442, -5.104], [-1.923, 1.11, -5.104], [-3.846, 4.442, -5.104], [-9.616, 1.11, -5.104], [0.0, 4.442, -5.104], [-3.846, 2.221, -4.318], [-5.77, 5.552, -4.318], [0.0, 2.221, -4.318], [-1.923, 5.552, -4.318], [-7.693, 2.221, -4.318], [-9.616, 5.552, -4.318], [-3.846, 2.221, -1.963], [-5.77, 5.552, -1.963], [0.0, 2.221, -1.963], [-1.923, 5.552, -1.963], [-7.693, 2.221, -1.963], [-9.616, 5.552, -1.963], [-1.923, 3.331, -1.178], [-3.846, 6.662, -1.178], [-9.616, 3.331, -1.178], [0.0, 6.662, -1.178], [-5.77, 3.331, -1.178], [-7.693, 6.662, -1.178], [-1.923, 3.331, 1.178], [-3.846, 6.662, 1.178], [-9.616, 3.331, 1.178], [0.0, 6.662, 1.178], [-5.77, 3.331, 1.178], [-7.693, 6.662, 1.178], [0.0, 4.442, 1.963], [-1.923, 1.11, 1.963], [-7.693, 4.442, 1.963], [-9.616, 1.11, 1.963], [-3.846, 4.442, 1.963], [-5.77, 1.11, 1.963], [0.0, 4.442, 4.318], [-1.923, 1.11, 4.318], [-7.693, 4.442, 4.318], [-9.616, 1.11, 4.318], [-3.846, 4.442, 4.318], [-5.77, 1.11, 4.318], [-9.616, 5.552, 5.104], [0.0, 2.221, 5.104], [-5.77, 5.552, 5.104], [-7.693, 2.221, 5.104], [-1.923, 5.552, 5.104], [-3.846, 2.221, 5.104], [-1.886, 5.542, 7.416], [-5.83, 5.545, 7.45], [-3.89, 2.233, 7.459], [-11.524, 2.224, 7.469], [-9.579, 5.544, 7.484], [-7.72, 2.209, 7.521], [-3.849, 6.611, 8.056], [-1.94, 3.331, 8.163], [-11.51, 6.651, 8.223], [-5.81, 3.357, 8.293], [-9.628, 3.347, 8.343], [-7.694, -0.002, 8.406], [-3.854, 6.465, 10.351], [-2.023, 3.404, 10.476], [-11.241, 0.137, 10.547], [-5.84, 3.446, 10.673], [-9.768, 3.378, 10.754], [-7.825, 0.078, 10.86], [-5.607, 1.131, 11.076], [-2.001, 0.949, 11.083], [-9.562, 1.3, 11.474], [-0.268, 2.312, 11.53], [-3.854, 4.386, 11.62], [-0.274, 4.571, 11.667], [-9.685, 5.442, 11.719], [-7.571, 4.529, 12.028], [-3.587, 0.03, 12.672], [-0.543, 6.644, 12.723], [-6.368, 6.549, 12.776], [-7.839, 1.861, 13.195], [-4.933, 1.998, 13.367], [-2.033, 2.016, 13.367], [-10.632, 1.922, 13.489], [-3.557, 3.985, 13.874], [-0.527, 3.981, 13.873], [-9.13, 3.918, 13.897], [-6.428, 3.958, 13.945], [-10.589, 5.879, 14.476], [-2.045, 5.875, 14.482], [-7.832, 5.912, 14.569], [-4.94, 5.888, 14.586], [-6.42, 1.235, 15.171], [-3.475, 1.216, 15.187], [-0.578, 1.148, 15.216], [-9.203, 1.253, 15.27], [-2.021, 3.223, 15.776], [-4.928, 3.209, 15.813], [-10.666, 3.238, 15.814], [-7.802, 3.214, 15.825], [-3.475, 5.171, 16.431], [-6.37, 5.161, 16.493], [-9.23, 5.207, 16.454], [-0.569, 5.177, 16.421], [-2.033, 0.474, 17.064], [-4.928, 0.494, 17.062], [-7.787, 0.486, 17.109], [-10.675, 0.483, 17.083], [-3.467, 2.459, 17.687], [-6.358, 2.462, 17.706], [-9.24, 2.465, 17.722], [-0.586, 2.461, 17.686], [-2.023, 4.43, 18.304], [-4.913, 4.429, 18.33], [-7.803, 4.434, 18.346], [-10.676, 4.437, 18.323], [-3.471, 6.401, 18.936], [-6.351, 6.413, 18.966], [-9.244, 6.408, 18.981], [-0.582, 6.399, 18.948], [-2.02, 1.709, 19.571], [-4.906, 1.707, 19.58], [-7.794, 1.716, 19.6], [-10.693, 1.713, 19.585], [-3.478, 3.69, 20.198], [-6.352, 3.691, 20.236], [-9.237, 3.69, 20.222], [-0.578, 3.705, 20.2]]}, "structure_relaxed_in_r2scan": {"lattice_angstrom": [[0.0, 6.662, 0.0], [-11.539, 0.0, 0.0], [5.624, 1.381, 34.652]], "species": ["Al", "Al", "Al", "Al", "Ni", "Ni", "Ni", "Ni", "Al", "Al", "Al", "Al", "Ni", "Ni", "Ni", "Ni", "Si", "Al", "Al", "Al", "Ni", "Ni", "Ni", "Ni", "Si", "Si", "Si", "Al", "Si", "Si", "Si", "Si", "Si", "Si", "Si", "Si", "Si", "Si", "Si", "Si", "Si", "Si", "Si", "Si", "Si", "Si", "Si", "Si", "Si", "Si", "Si", "Si", "Si", "Si", "Si", "Si", "Si", "Si", "Si", "Si", "Si", "Si", "Si", "Si", "Si", "Si", "Si", "Si", "Si", "Si", "Si", "Si", "Si", "Si", "Si", "Si", "Si", "Si", "Si", "Si", "Si", "Si", "Si", "Si", "Si", "Si", "Si", "Si", "Si", "Si", "Si", "Si", "Si", "Si", "Si", "Si", "Si", "Si", "Si", "Si", "Si", "Si", "Si", "Si", "Si", "Si", "Si", "Si", "Ni", "Ni", "Si", "Si", "Ni", "Si", "Ni", "Ni", "Ni", "Al", "Al", "Al", "Al", "Ni", "Ni", "Ni", "Ni", "Al", "Al", "Al", "Al", "Ni", "Ni", "Ni", "Ni", "Al", "Al", "Al", "Al", "Ni", "Ni", "Ni", "Ni", "Al", "Al", "Al", "Al", "Ni", "Ni", "Ni", "Ni", "Al", "Al", "Al", "Al", "Ni", "Ni", "Ni", "Ni", "Al", "Al", "Al", "Al", "Ni", "Ni", "Ni", "Ni"], "cartesian_positions_angstrom": [[-1.89, 4.299, -13.822], [-7.673, 4.295, -13.838], [-10.561, 4.297, -13.817], [-4.756, 4.292, -13.812], [-9.093, 6.255, -13.165], [-3.344, 6.28, -13.129], [-0.437, 6.27, -13.101], [-6.229, 6.245, -13.155], [-1.884, 1.592, -12.584], [-10.528, 1.553, -12.586], [-4.8, 1.564, -12.59], [-7.659, 1.573, -12.614], [-6.225, 3.597, -11.958], [-9.114, 3.558, -11.944], [-0.527, 3.764, -11.812], [-3.24, 3.658, -11.775], [-1.91, 5.684, -11.383], [-7.669, 5.537, -11.26], [-10.497, 5.568, -11.211], [-4.786, 5.555, -11.219], [-8.995, 0.893, -10.677], [-6.306, 0.882, -10.694], [-3.377, 0.823, -10.622], [-0.418, 0.778, -10.604], [-10.549, 2.764, -10.303], [-4.83, 2.779, -10.307], [-1.82, 2.691, -10.233], [-7.654, 2.897, -10.134], [-7.698, 0.134, -8.641], [-3.832, 0.111, -8.442], [-0.02, 0.098, -8.421], [-9.755, 3.285, -8.152], [-5.63, 3.287, -8.15], [-1.918, 3.338, -8.032], [-7.696, 4.509, -7.693], [-5.779, 1.046, -7.467], [-9.614, 1.047, -7.462], [-3.814, 4.587, -7.446], [-1.925, 1.078, -7.405], [-0.025, 4.58, -7.432], [-5.77, 1.11, -5.104], [-7.693, 4.442, -5.104], [-1.923, 1.11, -5.104], [-3.846, 4.442, -5.104], [-9.616, 1.11, -5.104], [0.0, 4.442, -5.104], [-3.846, 2.221, -4.318], [-5.77, 5.552, -4.318], [0.0, 2.221, -4.318], [-1.923, 5.552, -4.318], [-7.693, 2.221, -4.318], [-9.616, 5.552, -4.318], [-3.846, 2.221, -1.963], [-5.77, 5.552, -1.963], [0.0, 2.221, -1.963], [-1.923, 5.552, -1.963], [-7.693, 2.221, -1.963], [-9.616, 5.552, -1.963], [-1.923, 3.331, -1.178], [-3.846, 6.662, -1.178], [-9.616, 3.331, -1.178], [0.0, 6.662, -1.178], [-5.77, 3.331, -1.178], [-7.693, 6.662, -1.178], [-1.923, 3.331, 1.178], [-3.846, 6.662, 1.178], [-9.616, 3.331, 1.178], [0.0, 6.662, 1.178], [-5.77, 3.331, 1.178], [-7.693, 6.662, 1.178], [0.0, 4.442, 1.963], [-1.923, 1.11, 1.963], [-7.693, 4.442, 1.963], [-9.616, 1.11, 1.963], [-3.846, 4.442, 1.963], [-5.77, 1.11, 1.963], [0.0, 4.442, 4.318], [-1.923, 1.11, 4.318], [-7.693, 4.442, 4.318], [-9.616, 1.11, 4.318], [-3.846, 4.442, 4.318], [-5.77, 1.11, 4.318], [-9.616, 5.552, 5.104], [0.0, 2.221, 5.104], [-5.77, 5.552, 5.104], [-7.693, 2.221, 5.104], [-1.923, 5.552, 5.104], [-3.846, 2.221, 5.104], [-1.876, 5.53, 7.415], [-5.82, 5.541, 7.446], [-3.878, 2.226, 7.461], [-11.512, 2.224, 7.472], [-9.57, 5.55, 7.485], [-7.705, 2.212, 7.512], [-3.835, 6.6, 8.052], [-1.929, 3.319, 8.173], [-11.509, 6.648, 8.229], [-5.793, 3.351, 8.288], [-9.61, 3.346, 8.332], [-7.679, 0.003, 8.396], [-3.836, 6.437, 10.341], [-2.008, 3.402, 10.487], [-11.235, 0.153, 10.553], [-5.806, 3.446, 10.669], [-9.741, 3.341, 10.738], [-7.801, 0.088, 10.84], [-5.566, 1.129, 11.075], [-2.021, 0.995, 11.068], [-9.543, 1.287, 11.491], [-0.251, 2.29, 11.539], [-3.834, 4.382, 11.653], [-0.231, 4.56, 11.718], [-9.639, 5.413, 11.629], [-7.532, 4.54, 12.037], [-3.596, 0.058, 12.627], [-0.584, 6.629, 12.698], [-6.397, 6.58, 12.77], [-7.842, 1.876, 13.239], [-4.942, 2.017, 13.376], [-2.049, 2.007, 13.388], [-10.658, 1.929, 13.512], [-3.568, 3.988, 13.895], [-0.534, 3.987, 13.876], [-9.147, 3.918, 13.864], [-6.462, 3.964, 13.969], [-10.618, 5.884, 14.491], [-2.067, 5.886, 14.499], [-7.84, 5.913, 14.578], [-4.948, 5.897, 14.576], [-6.421, 1.231, 15.168], [-3.496, 1.216, 15.194], [-0.596, 1.136, 15.216], [-9.211, 1.244, 15.263], [-2.03, 3.212, 15.784], [-4.933, 3.201, 15.814], [-10.68, 3.234, 15.823], [-7.829, 3.207, 15.828], [-3.483, 5.152, 16.414], [-6.386, 5.136, 16.465], [-9.243, 5.2, 16.448], [-0.58, 5.168, 16.415], [-2.042, 0.473, 17.061], [-4.937, 0.482, 17.055], [-7.794, 0.481, 17.101], [-10.694, 0.478, 17.08], [-3.481, 2.458, 17.702], [-6.364, 2.458, 17.7], [-9.252, 2.451, 17.718], [-0.593, 2.464, 17.692], [-2.029, 4.432, 18.307], [-4.924, 4.431, 18.326], [-7.818, 4.431, 18.344], [-10.689, 4.442, 18.323], [-3.483, 6.405, 18.93], [-6.357, 6.405, 18.945], [-9.252, 6.424, 18.971], [-0.597, 6.406, 18.959], [-2.035, 1.716, 19.574], [-4.921, 1.709, 19.582], [-7.796, 1.715, 19.596], [-10.706, 1.719, 19.587], [-3.489, 3.708, 20.2], [-6.36, 3.697, 20.222], [-9.25, 3.692, 20.216], [-0.59, 3.718, 20.208]]}}, {"contact_face": "(210)", "contact_strains_percent": [4.1, 0.8], "area_angstrom2": 76.9, "formula": "Al36Ni42Si94", "electron_barrier_eV": 0.55, "hole_barrier_eV": 0.57, "interface_energy_J_per_m2": 1.16, "k_mesh": [4, 2, 1], "largest_force_eV_per_angstrom": 0.09, "relaxation_settled": true, "thickest_mixed_layer_angstrom": 0.6, "contact_atoms": 78, "contact_atoms_over_3.6_angstrom_from_the_semiconductors": 46, "structure_from_the_learned_potential": {"lattice_angstrom": [[0.0, 6.662, 0.0], [-11.539, 0.0, 0.0], [5.088, -1.84, 36.467]], "species": ["Al", "Al", "Al", "Al", "Ni", "Ni", "Ni", "Ni", "Al", "Al", "Al", "Al", "Ni", "Ni", "Ni", "Ni", "Al", "Al", "Al", "Al", "Ni", "Ni", "Si", "Si", "Si", "Ni", "Ni", "Si", "Si", "Si", "Si", "Si", "Si", "Si", "Si", "Si", "Si", "Si", "Si", "Si", "Si", "Si", "Si", "Si", "Si", "Si", "Si", "Si", "Si", "Si", "Si", "Si", "Si", "Si", "Si", "Si", "Si", "Si", "Si", "Si", "Si", "Si", "Si", "Si", "Si", "Si", "Si", "Si", "Si", "Si", "Si", "Si", "Si", "Si", "Si", "Si", "Si", "Si", "Si", "Si", "Si", "Si", "Si", "Si", "Si", "Si", "Si", "Si", "Si", "Si", "Si", "Si", "Si", "Si", "Si", "Si", "Si", "Si", "Si", "Si", "Si", "Si", "Si", "Si", "Si", "Si", "Si", "Si", "Si", "Si", "Si", "Si", "Si", "Si", "Ni", "Ni", "Si", "Si", "Si", "Ni", "Ni", "Ni", "Ni", "Si", "Al", "Al", "Al", "Al", "Ni", "Ni", "Ni", "Ni", "Al", "Al", "Al", "Al", "Ni", "Ni", "Ni", "Ni", "Al", "Al", "Al", "Al", "Ni", "Ni", "Ni", "Ni", "Al", "Al", "Al", "Al", "Ni", "Ni", "Ni", "Ni", "Al", "Al", "Al", "Al", "Ni", "Ni", "Ni", "Ni", "Al", "Al", "Al", "Al", "Ni", "Ni", "Ni", "Ni"], "cartesian_positions_angstrom": [[-0.304, 4.214, -15.947], [-8.924, 4.178, -15.931], [-3.165, 4.209, -15.931], [-6.055, 4.188, -15.914], [-10.384, 2.241, -15.276], [-4.621, 2.221, -15.273], [-1.715, 2.23, -15.258], [-7.495, 2.206, -15.264], [-6.038, 0.213, -14.751], [-0.297, 0.218, -14.607], [-3.121, 0.245, -14.588], [-9.01, 0.256, -14.514], [-10.367, 4.87, -14.112], [-4.62, 4.975, -14.074], [-7.5, 4.953, -14.051], [-1.74, 4.956, -13.995], [-0.294, 3.027, -13.493], [-3.204, 3.011, -13.461], [-8.898, 2.9, -13.378], [-6.073, 2.979, -13.348], [-4.688, 0.966, -12.869], [-7.307, 0.74, -12.815], [-5.718, 5.632, -12.146], [-9.691, 5.376, -12.011], [-1.819, 5.443, -11.725], [-9.542, 1.015, -11.62], [-7.575, 4.378, -11.613], [-0.026, 2.175, -11.278], [-3.889, 2.269, -11.161], [-7.544, 2.134, -11.102], [-3.8, 6.534, -10.844], [-11.476, 6.547, -10.688], [-7.79, 6.43, -10.672], [-9.591, 3.334, -10.541], [-1.902, 3.374, -10.511], [-5.759, 3.486, -10.4], [-3.862, 6.65, -8.399], [-11.526, 6.634, -8.306], [-7.681, 6.655, -8.3], [-9.604, 3.344, -8.196], [-1.925, 3.34, -8.183], [-5.766, 3.387, -8.101], [-1.935, 1.08, -7.51], [-5.753, 1.105, -7.5], [-9.61, 1.097, -7.488], [-11.534, 4.447, -7.443], [-3.827, 4.49, -7.436], [-7.706, 4.474, -7.422], [-5.77, 1.11, -5.104], [-7.693, 4.442, -5.104], [-1.923, 1.11, -5.104], [-3.846, 4.442, -5.104], [-9.616, 1.11, -5.104], [0.0, 4.442, -5.104], [-3.846, 2.221, -4.318], [-5.77, 5.552, -4.318], [0.0, 2.221, -4.318], [-1.923, 5.552, -4.318], [-7.693, 2.221, -4.318], [-9.616, 5.552, -4.318], [-3.846, 2.221, -1.963], [-5.77, 5.552, -1.963], [0.0, 2.221, -1.963], [-1.923, 5.552, -1.963], [-7.693, 2.221, -1.963], [-9.616, 5.552, -1.963], [-1.923, 3.331, -1.178], [-3.846, 6.662, -1.178], [-9.616, 3.331, -1.178], [0.0, 6.662, -1.178], [-5.77, 3.331, -1.178], [-7.693, 6.662, -1.178], [-1.923, 3.331, 1.178], [-3.846, 6.662, 1.178], [-9.616, 3.331, 1.178], [0.0, 6.662, 1.178], [-5.77, 3.331, 1.178], [-7.693, 6.662, 1.178], [0.0, 4.442, 1.963], [-1.923, 1.11, 1.963], [-7.693, 4.442, 1.963], [-9.616, 1.11, 1.963], [-3.846, 4.442, 1.963], [-5.77, 1.11, 1.963], [0.0, 4.442, 4.318], [-1.923, 1.11, 4.318], [-7.693, 4.442, 4.318], [-9.616, 1.11, 4.318], [-3.846, 4.442, 4.318], [-5.77, 1.11, 4.318], [-9.616, 5.552, 5.104], [0.0, 2.221, 5.104], [-5.77, 5.552, 5.104], [-7.693, 2.221, 5.104], [-1.923, 5.552, 5.104], [-3.846, 2.221, 5.104], [-7.686, 2.217, 7.446], [-0.02, 2.218, 7.446], [-3.853, 2.221, 7.445], [-5.773, 5.528, 7.467], [-1.933, 5.528, 7.466], [-9.623, 5.58, 7.519], [-9.623, 3.319, 8.194], [-3.854, 6.667, 8.201], [-5.77, 3.302, 8.264], [-1.938, 3.301, 8.265], [-0.057, 0.021, 8.282], [-7.651, 0.02, 8.283], [-3.857, 0.108, 10.534], [-9.626, 3.29, 10.525], [-5.882, 3.109, 10.619], [-1.833, 3.108, 10.621], [-0.391, 0.201, 10.628], [-7.322, 0.203, 10.63], [-2.204, 5.298, 11.364], [-5.515, 5.299, 11.366], [-9.624, 0.957, 11.442], [-11.488, 4.524, 11.486], [-7.769, 4.523, 11.489], [-11.49, 2.248, 11.741], [-7.76, 2.25, 11.744], [-2.242, 1.145, 11.82], [-5.47, 1.145, 11.821], [-3.859, 3.633, 11.847], [-3.858, 6.136, 13.053], [-9.625, 5.902, 13.175], [-0.99, 6.13, 13.225], [-6.724, 6.132, 13.228], [-11.151, 4.109, 13.715], [-8.098, 4.108, 13.719], [-5.232, 4.145, 13.736], [-2.482, 4.145, 13.733], [-9.624, 2.047, 13.951], [-0.966, 2.087, 14.097], [-6.744, 2.088, 14.101], [-3.857, 2.107, 14.132], [-5.252, 0.204, 14.947], [-2.458, 0.206, 14.945], [-11.048, 0.077, 15.001], [-8.202, 0.08, 15.002], [-3.857, 4.848, 15.584], [-9.623, 4.761, 15.588], [-6.723, 4.814, 15.606], [-0.988, 4.814, 15.6], [-8.193, 2.776, 16.064], [-5.31, 2.808, 16.09], [-2.398, 2.81, 16.079], [-11.054, 2.776, 16.054], [-9.627, 0.866, 16.8], [-6.736, 0.868, 16.788], [-3.852, 0.892, 16.817], [-0.972, 0.869, 16.788], [-8.177, 5.556, 17.474], [-5.287, 5.554, 17.47], [-2.425, 5.554, 17.46], [-11.066, 5.552, 17.466], [-9.617, 3.552, 18.007], [-6.739, 3.571, 18.03], [-3.859, 3.565, 18.02], [-0.97, 3.561, 18.017], [-8.179, 1.608, 18.652], [-5.299, 1.611, 18.652], [-2.402, 1.616, 18.662], [-11.07, 1.615, 18.665], [-9.626, 6.312, 19.329], [-6.734, 6.308, 19.324], [-3.849, 6.304, 19.335], [-0.974, 6.304, 19.303], [-8.19, 4.339, 19.926], [-5.275, 4.34, 19.959], [-2.434, 4.304, 19.922], [-11.053, 4.311, 19.871]]}, "structure_relaxed_in_r2scan": {"lattice_angstrom": [[0.0, 6.662, 0.0], [-11.539, 0.0, 0.0], [5.042, -1.8, 36.428]], "species": ["Al", "Al", "Al", "Al", "Ni", "Ni", "Ni", "Ni", "Al", "Al", "Al", "Al", "Ni", "Ni", "Ni", "Ni", "Al", "Al", "Al", "Al", "Ni", "Ni", "Si", "Si", "Si", "Ni", "Ni", "Si", "Si", "Si", "Si", "Si", "Si", "Si", "Si", "Si", "Si", "Si", "Si", "Si", "Si", "Si", "Si", "Si", "Si", "Si", "Si", "Si", "Si", "Si", "Si", "Si", "Si", "Si", "Si", "Si", "Si", "Si", "Si", "Si", "Si", "Si", "Si", "Si", "Si", "Si", "Si", "Si", "Si", "Si", "Si", "Si", "Si", "Si", "Si", "Si", "Si", "Si", "Si", "Si", "Si", "Si", "Si", "Si", "Si", "Si", "Si", "Si", "Si", "Si", "Si", "Si", "Si", "Si", "Si", "Si", "Si", "Si", "Si", "Si", "Si", "Si", "Si", "Si", "Si", "Si", "Si", "Si", "Si", "Si", "Si", "Si", "Si", "Si", "Ni", "Ni", "Si", "Si", "Si", "Ni", "Ni", "Ni", "Ni", "Si", "Al", "Al", "Al", "Al", "Ni", "Ni", "Ni", "Ni", "Al", "Al", "Al", "Al", "Ni", "Ni", "Ni", "Ni", "Al", "Al", "Al", "Al", "Ni", "Ni", "Ni", "Ni", "Al", "Al", "Al", "Al", "Ni", "Ni", "Ni", "Ni", "Al", "Al", "Al", "Al", "Ni", "Ni", "Ni", "Ni", "Al", "Al", "Al", "Al", "Ni", "Ni", "Ni", "Ni"], "cartesian_positions_angstrom": [[-0.258, 4.198, -15.908], [-8.876, 4.152, -15.896], [-3.126, 4.178, -15.903], [-6.029, 4.165, -15.883], [-10.346, 2.233, -15.255], [-4.586, 2.2, -15.248], [-1.671, 2.217, -15.228], [-7.446, 2.17, -15.238], [-6.003, 0.204, -14.722], [-0.255, 0.208, -14.578], [-3.085, 0.242, -14.56], [-8.968, 0.253, -14.502], [-10.305, 4.883, -14.079], [-4.595, 4.963, -14.071], [-7.454, 4.975, -14.037], [-1.709, 4.958, -13.997], [-0.237, 3.028, -13.463], [-3.167, 3.007, -13.444], [-8.845, 2.901, -13.377], [-6.044, 2.981, -13.33], [-4.672, 0.94, -12.838], [-7.291, 0.769, -12.783], [-5.761, 5.636, -12.196], [-9.758, 5.352, -11.933], [-1.843, 5.453, -11.744], [-9.588, 1.008, -11.676], [-7.584, 4.356, -11.618], [-0.067, 2.167, -11.23], [-3.9, 2.266, -11.157], [-7.607, 2.143, -11.042], [-3.81, 6.53, -10.845], [-11.527, 6.552, -10.684], [-7.83, 6.437, -10.71], [-9.634, 3.328, -10.534], [-1.921, 3.402, -10.506], [-5.781, 3.465, -10.405], [-3.875, 6.659, -8.4], [-11.542, 6.643, -8.303], [-7.702, 6.667, -8.322], [-9.616, 3.351, -8.197], [-1.944, 3.35, -8.176], [-5.777, 3.389, -8.109], [-1.946, 1.087, -7.51], [-5.768, 1.105, -7.506], [-9.626, 1.1, -7.49], [-11.545, 4.453, -7.441], [-3.843, 4.498, -7.432], [-7.715, 4.483, -7.427], [-5.77, 1.11, -5.104], [-7.693, 4.442, -5.104], [-1.923, 1.11, -5.104], [-3.846, 4.442, -5.104], [-9.616, 1.11, -5.104], [0.0, 4.442, -5.104], [-3.846, 2.221, -4.318], [-5.77, 5.552, -4.318], [0.0, 2.221, -4.318], [-1.923, 5.552, -4.318], [-7.693, 2.221, -4.318], [-9.616, 5.552, -4.318], [-3.846, 2.221, -1.963], [-5.77, 5.552, -1.963], [0.0, 2.221, -1.963], [-1.923, 5.552, -1.963], [-7.693, 2.221, -1.963], [-9.616, 5.552, -1.963], [-1.923, 3.331, -1.178], [-3.846, 6.662, -1.178], [-9.616, 3.331, -1.178], [0.0, 6.662, -1.178], [-5.77, 3.331, -1.178], [-7.693, 6.662, -1.178], [-1.923, 3.331, 1.178], [-3.846, 6.662, 1.178], [-9.616, 3.331, 1.178], [0.0, 6.662, 1.178], [-5.77, 3.331, 1.178], [-7.693, 6.662, 1.178], [0.0, 4.442, 1.963], [-1.923, 1.11, 1.963], [-7.693, 4.442, 1.963], [-9.616, 1.11, 1.963], [-3.846, 4.442, 1.963], [-5.77, 1.11, 1.963], [0.0, 4.442, 4.318], [-1.923, 1.11, 4.318], [-7.693, 4.442, 4.318], [-9.616, 1.11, 4.318], [-3.846, 4.442, 4.318], [-5.77, 1.11, 4.318], [-9.616, 5.552, 5.104], [0.0, 2.221, 5.104], [-5.77, 5.552, 5.104], [-7.693, 2.221, 5.104], [-1.923, 5.552, 5.104], [-3.846, 2.221, 5.104], [-7.684, 2.215, 7.445], [-0.01, 2.214, 7.444], [-3.848, 2.223, 7.437], [-5.773, 5.528, 7.462], [-1.922, 5.527, 7.463], [-9.619, 5.57, 7.536], [-9.617, 3.303, 8.222], [-3.848, 6.662, 8.172], [-5.766, 3.296, 8.256], [-1.926, 3.293, 8.252], [-0.05, 0.018, 8.295], [-7.646, 0.017, 8.289], [-3.846, 0.028, 10.494], [-9.62, 3.293, 10.558], [-5.887, 3.111, 10.6], [-1.806, 3.117, 10.594], [-0.462, 0.2, 10.635], [-7.262, 0.195, 10.629], [-2.204, 5.305, 11.383], [-5.488, 5.301, 11.37], [-9.614, 0.968, 11.456], [-11.51, 4.501, 11.485], [-7.723, 4.504, 11.48], [-11.509, 2.186, 11.777], [-7.732, 2.197, 11.77], [-2.359, 1.194, 11.81], [-5.363, 1.173, 11.79], [-3.844, 3.534, 11.867], [-3.855, 6.134, 13.058], [-9.632, 5.893, 13.155], [-0.996, 6.165, 13.228], [-6.71, 6.162, 13.224], [-11.169, 4.122, 13.71], [-8.073, 4.136, 13.709], [-5.239, 4.144, 13.716], [-2.483, 4.146, 13.72], [-9.624, 2.062, 13.979], [-0.973, 2.098, 14.132], [-6.739, 2.095, 14.131], [-3.857, 2.097, 14.154], [-5.256, 0.196, 14.954], [-2.455, 0.204, 14.952], [-11.051, 0.088, 15.006], [-8.196, 0.092, 15.003], [-3.862, 4.853, 15.585], [-9.621, 4.768, 15.574], [-6.724, 4.826, 15.607], [-0.989, 4.828, 15.598], [-8.192, 2.78, 16.044], [-5.305, 2.82, 16.078], [-2.409, 2.836, 16.07], [-11.069, 2.798, 16.063], [-9.63, 0.886, 16.793], [-6.738, 0.88, 16.786], [-3.857, 0.899, 16.819], [-0.973, 0.882, 16.783], [-8.19, 5.572, 17.488], [-5.292, 5.563, 17.479], [-2.422, 5.556, 17.466], [-11.061, 5.561, 17.467], [-9.614, 3.55, 17.994], [-6.74, 3.579, 18.024], [-3.866, 3.574, 18.018], [-0.978, 3.57, 18.014], [-8.174, 1.61, 18.652], [-5.303, 1.619, 18.661], [-2.411, 1.627, 18.653], [-11.085, 1.632, 18.667], [-9.627, 6.337, 19.328], [-6.736, 6.313, 19.323], [-3.856, 6.314, 19.327], [-0.977, 6.322, 19.292], [-8.206, 4.345, 19.921], [-5.278, 4.34, 19.958], [-2.441, 4.324, 19.926], [-11.048, 4.324, 19.859]]}}], "notes_on_the_results": {"notes": ["the chemical potentials given are in the middle of the range that the two crystals allow; the search could add or remove atoms at those, as if from a reservoir, and the interface energy includes what that gained; had the two crystals been their only source, with pure elements left over, the same cells would give about 1.6 J/m², or less if those elements reacted in turn"]}, "run_times": ["structure search with the learned potential PET-MAD, 8 runs (89 to 226 atoms): 457 to 1,306 s each on 16 vCPUs (AMD EPYC).", "r²SCAN relaxation in our DFT code, 4 runs (165 to 215 atoms): 98 to 331 s each on 16 vCPUs (AMD EPYC).", "r²SCAN single point in our DFT code (192 atoms): 1,465 s on 16 vCPUs (AMD EPYC).", "r²SCAN single point in our DFT code, 3 runs (165 to 215 atoms): 78 to 149 s each on 16 vCPUs (AMD EPYC)."]}